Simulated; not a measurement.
{"formula": "Ti2PtCu", "space_group": "P2_1/m", "property": "plasma frequency and Fermi velocity", "method": {"name": "r²SCAN", "program": "The DFT code and BoltzTraP2 26.3.1", "known_error": "In our tests on 28 metals, its plasma frequencies missed the measured ones by 13% in the median and were mostly too high, most of all in the magnets Fe and FeSn, at 1.7 and 2.6 times the measured."}, "notes": ["BoltzTraP2 interpolated the bands from 1804 irreducible k-points. The sums over the Fermi surface are at 300 K, without spin–orbit coupling. The plasma frequency is Drude's, unscreened. All electrons are taken to have one mean free path λ, which isn't calculated. Correlations that make electrons heavier are left out.", "These are the figures of the magnetic order that is given, and can change much with that order.", "The remaining notes are on the crystal's structure and ground state.", "r²SCAN can give a metal moments that are too large, or that the real one lacks, and can choose the wrong order."], "values": {"plasma_frequency_eV": 2.83, "rms_fermi_velocity_1e5_m_per_s": 2.94, "resistivity_times_mean_free_path_1e-16_ohm_m2": 20.1, "lowest_plasma_frequency_eV": 2.4, "highest_plasma_frequency_eV": 3.45, "resistivity_times_mean_free_path_along_best_axis_1e-16_ohm_m2": 14.7, "resistivity_times_mean_free_path_along_worst_axis_1e-16_ohm_m2": 27.8}, "structure": {"cell": {"a": 4.841, "b": 4.485, "c": 5.466, "beta": 92.89}, "sites": [["Ti", "2e", 0.187, 0.25, 0.4814], ["Ti", "2e", 0.2015, 0.25, 0.9771], ["Pt", "2e", 0.679, 0.25, 0.7564], ["Cu", "2e", 0.6665, 0.25, 0.2554]], "relaxed_in": "r²SCAN", "starting_structure": "a calculated one from the Alexandria database"}, "ground_state": {"method": "r²SCAN", "program": "dft", "energy_above_hull_meV_per_atom": 37, "magnetic_order": "antiferromagnetic"}, "notes_on_the_results": {"notes": ["The plasma frequency is 3.45 eV at 3° from the normal to the ab plane, 2.52 along b and 2.40 at 3° from a, with a root mean square of 2.83. On their own k-mesh, these sums have 0.53 states per eV and atom at the Fermi level.", "The resistivity times λ is 14.7 × 10⁻¹⁶ Ω m² at 3° from the normal to the ab plane, 22.2 along b and 27.8 at 3° from a, with a harmonic mean of 20.1."]}, "run_times": {"this_property": ["r²SCAN single point with band energies, 12 runs (16 atoms, 384 k-points, spin-polarised): from 48 s (bands at 95 k-points) to 97 s (bands at 320 k-points) on 16 vCPUs (AMD EPYC), summing to 15 min.", "BoltzTraP2, band interpolation and Boltzmann transport, 4 runs (16 atoms, 22 bands): from 4 s (95 irreducible k-points) to 20 s (1,804 irreducible k-points) on 4 vCPUs (AMD EPYC), summing to 39 s.", "Together these used 4.2 vCPU-hours."]}}